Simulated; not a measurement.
{"formula": "NaCaB5O6(OH)6·5H2O", "space_group": "P-1", "property": "the elastic constants, and the bulk, shear and Young's moduli", "method": {"name": "small strains, starting from the crystal as relaxed in SCAN", "program": "VASP 6.6.1", "run_in": "SCAN", "as_run": ["VASP strained the relaxed crystal, in SCAN."], "in_general": "The cell is strained slightly along each independent direction, its atoms are relaxed, and the elastic constants are read from the stresses, in the ground state's own method and magnetic order. The moduli are Hill's means for a dense polycrystal at 0 K. They say how a perfect crystal gives at first, and nothing of when it yields or breaks. Our DFT code, VASP or ABINIT gives the forces and stresses, and our own scripts fit the constants to them. Outside our DFT code they also relax the atoms, and they correct VASP's stress for its cutoff."}, "notes": ["VASP strained the relaxed crystal, in SCAN."], "structure": {"cell": {"a": 6.58, "b": 8.693, "c": 12.695, "alpha": 105.31, "beta": 90.34, "gamma": 108.74}, "sites": [["Na", "2i", 0.2463, 0.4739, 0.001], ["Ca", "2i", 0.3021, 0.1424, 0.5267], ["H", "2i", 0.0289, 0.7858, 0.5529], ["H", "2i", 0.0937, 0.5821, 0.8423], ["H", "2i", 0.0672, 0.0818, 0.7092], ["H", "2i", 0.0984, 0.0985, 0.9193], ["H", "2i", 0.1252, 0.1459, 0.1088], ["H", "2i", 0.1156, 0.3998, 0.3244], ["H", "2i", 0.1314, 0.8216, 0.8175], ["H", "2i", 0.1842, 0.433, 0.6318], ["H", "2i", 0.2977, 0.0735, 0.7303], ["H", "2i", 0.3375, 0.1885, 0.9725], ["H", "2i", 0.2886, 0.5784, 0.4803], ["H", "2i", 0.3232, 0.8015, 0.0906], ["H", "2i", 0.3289, 0.7949, 0.9636], ["H", "2i", 0.4304, 0.5347, 0.6442], ["H", "2i", 0.3946, 0.3606, 0.8033], ["H", "2i", 0.4932, 0.4454, 0.1791], ["B", "2i", 0.1012, 0.65, 0.2271], ["B", "2i", 0.2193, 0.7638, 0.427], ["B", "2i", 0.2113, 0.1899, 0.2751], ["B", "2i", 0.3322, 0.9493, 0.2991], ["B", "2i", 0.4274, 0.8233, 0.7708], ["O", "2i", 0.004, 0.4821, 0.8636], ["O", "2i", 0.0606, 0.1128, 0.1725], ["O", "2i", 0.073, 0.8403, 0.4944], ["O", "2i", 0.0914, 0.6257, 0.3292], ["O", "2i", 0.1485, 0.3173, 0.3534], ["O", "2i", 0.1885, 0.1885, 0.9814], ["O", "2i", 0.2094, 0.7997, 0.2086], ["O", "2i", 0.2094, 0.0642, 0.3312], ["O", "2i", 0.2212, 0.146, 0.7124], ["O", "2i", 0.241, 0.7616, 0.8176], ["O", "2i", 0.3201, 0.4314, 0.6018], ["O", "2i", 0.3369, 0.6995, 0.4923], ["O", "2i", 0.3802, 0.8979, 0.3935], ["O", "2i", 0.3921, 0.7693, 0.0233], ["O", "2i", 0.4319, 0.2647, 0.2413], ["O", "2i", 0.4651, 0.9689, 0.7427], ["O", "2i", 0.4835, 0.4647, 0.8567]], "relaxed_in": "SCAN", "starting_structure": "a measured one from the Crystallography Open Database"}, "values": {"bulk_modulus_in_GPa": 42, "shear_modulus_in_GPa": 20, "Young's_modulus_in_GPa": 51}, "notes_on_the_results": {"notes": ["Elastic constants in GPa (atoms relaxed under strains of about 1%, x along a and y in the plane of a and b): C₁₁ = 86.8, C₁₂ = 20.3, C₁₃ = 22.0, C₂₂ = 90.0, C₂₃ = 27.5, C₃₃ = 67.2, C₄₄ = 18.9, C₅₅ = 15.2, C₆₆ = 14.3, C₁₄ = 1.0, C₁₅ = −0.1, C₁₆ = 3.3, C₂₄ = −5.8, C₂₅ = 0.9, C₂₆ = 6.5, C₃₄ = −0.7, C₃₅ = 0.2, C₃₆ = 3.6, C₄₅ = 4.1, C₄₆ = 1.2, C₅₆ = −0.8.", "A polycrystal, by Hill's mean: bulk modulus 41.6 GPa, shear modulus 19.7 GPa, Young's modulus 51.1 GPa, Poisson's ratio 0.30."]}, "run_times": {"this_calculation": ["The learned potential PET-OMat, finite-difference Hessian to precondition DFT's relaxation, 13 runs (80 atoms): 48 to 71 s each on 4 vCPUs (Intel Xeon), summing to 13 min.", "VASP, SCAN relaxation in a fixed cell for the elastic constants, 13 runs (80 atoms, 30 k-points): from 44 min (6 steps) to 2.4 h (17 steps) on 32 vCPUs, summing to 21 h.", "Together these used 658 vCPU-hours."]}}